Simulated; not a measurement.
{"title": "A matched pair for the selective deposition of Mo: Mo(CO)₆, with benzotriazole as the inhibitor, on W(110) and on Si₃N₄", "precursor": "Mo(CO)₆ [hexacarbonylmolybdenum]", "inhibitor": "benzotriazole", "co-reactant": "H₂ [hydrogen]", "series": ["Selective deposition: each precursor, after benzotriazole, on two surfaces. The first is bare W(110), and the second is amorphous Si₃N₄ with 4.3 NH₂ and 4.3 NH per nm²", "Selective deposition: Mo(CO)₆ [hexacarbonylmolybdenum], after each inhibitor, on two surfaces. The first is bare W(110), and the second is amorphous Si₃N₄ with 4.3 NH₂ and 4.3 NH per nm²"], "method": "Plane-wave PAW DFT, on periodic slabs. Learned potentials quenched any glass and proposed the poses and paths, and r²SCAN+rVV10 refined the lowest, so it gives the structures, bond lengths and charges. The other functionals' energies are single points on those structures, with hybrids only where the slab has a gap. A lower pose or path may exist, and only a few sorts of first reaction were searched. On a layer those were up to three sorts at what is left of the surface, and one attack on the inhibitor.", "known_errors": "Such calculations failed our test of whether they predict a measured selectivity. A kinetic rule, which we fixed beforehand, turned their energies into a call of growth on one surface, on the other, or with no selectivity. It was right for 22 of 50 published cases (44%), where always saying “no selectivity” is right for 25. Of the 25 selective cases it got 6 and had 3 backwards, and it called 9 of the other 25 selective. Where all the functionals agreed it was right for 19 of 38. On 24 further cases it got 11, as does that same guess. This tests the slabs, the energies and that rule together, and says nothing of any one energy's accuracy. The simpler comparisons of rates that are given here weren't tested themselves, and neither they nor the methods' agreement should be read as a forecast of whether or where a film grows. Each surface is one small, ideal patch, which is taken to stay as it is. A rate is that of the most reactive site that was found, however scarce, so a face with few such sites can seem as reactive as one with many. Steps, grain boundaries, dirt, later reactions, the precursor's decomposition in the gas and the growth of nuclei are left out, so a ratio of first steps' rates isn't a film's selectivity. This method's transition states missed our check against measurements: r²SCAN+rVV10 put 18 of 19, mostly of small molecules on silicon and metals, lower against the gas than experiments do, and was off by 0.38 eV on average (76% of their mean size, or 3.7 decades in a rate at 250 °C), and rev-vdW-DF2 by 0.30 eV (59%). A second check judged r²SCAN+rVV10's mean errors by pass marks that we fixed beforehand. Its measurements are mostly of small molecules, and its desorptions mostly of weakly bound ones, near 200 K. The 55 free-energy barriers to desorption from metals were 22% off, mostly too high, which passes, but is no better than guessing one value for all (rev-vdW-DF2 was 30% off, mostly too low, and misses). Without Au and Ag r²SCAN+rVV10's error is 32%, which would miss. The 31 on bare oxides and graphite were 18% off, which passes (rev-vdW-DF2 was 29% off, and misses). The 20 prefactors of desorption were 1.5 decades off, mostly too high, which only just passes, but is no better than guessing one value for all. The 16 free-energy barriers to a first reaction on metals were 26% off, mostly too low, which misses (rev-vdW-DF2 was 26% off, mostly too low, and misses). The 14 free-energy barriers to a layer's decomposition on metals were 51% off, mostly too high, which misses, and is no better than guessing one value for all (rev-vdW-DF2 was 50% off, and misses). The worst was four times too high, in a perfect layer that left its fragments no free site, and 3 more layers gave no value. The 10 chances that a precursor reacts at a collision were 4.2 decades off, too high in 8, which misses, and is no better than guessing one value for all (rev-vdW-DF2 was 4.0 decades off, too high in 8, and misses). About half of those references are our estimates from the dose that saturates a face, whereas the calculation is for its best site. The 12 chances that H₂ or CH₄ reacts at a collision with a metal were 1.6 decades off, too high in 12, which passes (rev-vdW-DF2 was 1.0 decades off, too high in 10, and passes). The 43 full layers' densities were 27% off, which misses. On metals the outcome was right for 42 of 43 molecules that react on heating, and 18 of 27 that leave whole, which misses. Another 5 of its slowest cases hadn't ended. No rate was checked for a precursor of Mo, Ru or Hf, on a native oxide, or for any precursor on a layer. The Si₃N₄ slab isn't in its lowest form. The values here count from the slab as it was prepared, unless they say otherwise.", "definitions": "Energies are electronic ones, in eV, with no zero-point term. A binding energy, a top and a reaction energy count from the surface and the molecule apart, and are negative where they lie lower. A reaction's top is its highest saddle, or what stands in for one, and its products may lie higher still. Its barrier is that top above the whole molecule's bound state, as it's given. No barrier was searched between that state and the gas or a path's start, so the desorption barrier is taken as the binding's size. A reaction's values are those of the site where its path was followed, and its product may lie lower at another. A table of the fastest reaction's rates takes each method's own fastest at each temperature. But on a layer each reaction's way in from the gas was followed too, and gives the top where it's the harder step. A layer's loss counts from the intact layer, with any co-reactant apart. It's that of one of the better-held molecules, so a weaker one may go sooner, and the last ones later. A method that has no value for it is given r²SCAN+rVV10's in the fates. Those and the uptakes are a freshly dosed layer's, before any co-reactant. A star marks what is bound to the surface, and ·H a molecule or ligand that has taken up a hydrogen.", "rates": {"about": "Rates are by transition-state theory, from each named method's energies on r²SCAN+rVV10's structures, with a value for each temperature. The spread is the range of the methods' logarithms. rev-vdW-DF2 and optB88-vdW are close kin, so their agreement shows little. Gases are ideal, with their translation, rigid rotation, symmetry number and spin. Calculated vibrations are r²SCAN+rVV10's harmonic ones, of the whole molecule and of the surface's light atoms that it engages. A small imaginary one counts as real, and any under 50 cm⁻¹ is raised to that. Vibrations from the clean face are r²SCAN+rVV10's harmonic ones for the same sort of state without the inhibitor, so they leave out any entropy that crowding takes. Estimated vibrations come from a rule of ours, which turns a gas's rigid motions into soft vibrations and is fitted to calculated ones, so their prefactors are only typical ones. On 919 calculated states, most of them outside that fit, it misses the free energy's thermal part by 12% on average (about 13-fold in a rate at 280 °C), and by far more with bulky ligands, so it's shifted to match a like calculated state where there is one. For a bulky precursor that is bonded or reacting on an insulator's layer, that shift instead comes from fits of ours to how tightly its structure is held, made on about 4,000 calculated states. With each face left out in turn, they miss those states' thermal part by 5% on average (about threefold in a rate at 250 °C). They're less sure in the most crowded states, and at a top that is no saddle. On a conductor's layer the same fits are used, and are less sure, since they were made on insulators. They're corrected there by half of their mean miss on the clean face, for that precursor or else for others. Every site is taken to cover 0.2 nm², to match the calculated one, to ignore its neighbours and to trap each molecule that strikes it while it's empty. Desorption follows from that by detailed balance. “At once” marks a constant over kT/h, about 10¹³ s⁻¹, where this theory fails and no spread is given. A reaction's rate is how fast an unreacted site is converted for good, if that were its only reaction. A product can fall back until its by-product leaves, or until a further step uses it up, which is assumed to take a second. Only the time that a site spends unreacted is counted, so a rate can exceed that step's. A reaction with no barrier, whose product lies below the bound molecule, is taken straight from the gas, with no wait as that molecule, so its rate is an upper limit. A layer's group that leaves as a molecule counts as lost only once it's in the gas. An H atom that splits off an arriving molecule on a metal is assumed not to return. The rate includes the wait for a molecule, so it can't exceed the collisions, and methods that all reach that limit may still differ on the barrier. Tunnelling, other conformers and a weakly bound molecule's free gliding are left out, so the spread isn't the whole error. These are single steps on an ideal face, and not rates of growth.", "celsius": [150, 250, 350], "pressures_Pa": {"precursor": 10, "inhibitor": 100, "co-reactant": 100}}, "surfaces": {"W(110)": {"is": "bare W(110)", "work_function_eV": {"r²SCAN+rVV10": 4.99}}, "Si₃N₄": {"is": "amorphous Si₃N₄ with 4.3 NH₂ and 4.3 NH per nm²", "note": "This is one patch of 1.2 nm² of one glass, whose sites differ from each other and from other patches'. Its top has tetrahedra that share an edge, which may be unusually reactive.", "slab's_band_edges_from_the_vacuum_eV": {"r²SCAN+rVV10": {"highest_filled": -4.53, "lowest_empty": -0.76}, "HSE06-D3(BJ)": {"highest_filled": -5.15, "lowest_empty": -0.75}}}}, "precursor_on_the_clean_surfaces": {"W(110)": {"doubts": ["Some of these results are doubtful; see the notes after them."], "whole_molecule": {"held_by": "8 bonds between its C and the face's W, 4 bonds between its Mo and the face's W and 4 bonds between its O and the face's W", "shortest_distances_Å": {"its C to the face's W": 2.01, "its Mo to the face's W": 2.74, "its O to the face's W": 2.05}, "its_most_stretched_bond": "Mo–C, by 27%", "bader_charge_of_the_bound_molecule_e": -3.26, "binding_energy_eV": {"r²SCAN+rVV10": -5.52, "rev-vdW-DF2": -4.76, "optB88-vdW": -4.43, "spread": "1.09 eV (20%)"}, "vibrations": "calculated", "desorption": {"log10_prefactor_per_second_at_250_C": 19.9, "log10_rate_constant_per_second": {"r²SCAN+rVV10": [-46.4, -33.7, -25.1], "rev-vdW-DF2": [-37.3, -26.3, -18.9], "optB88-vdW": [-33.3, -23.1, -16.2], "spread": [13.1, 10.6, 8.9]}}}, "fastest_reaction_by_r²SCAN+rVV10_at_250_C": {"equation": "Mo(CO)₆ → Mo(CO)₅* + CO*", "doubts": ["Some of these results are doubtful; see the notes after them."], "sort": "scission of its Mo–CO bond", "lengths_at_its_top_Å": {"Mo–C, parting": 2.58}, "bader_charge_of_the_gas's_atoms_at_its_end_e": -3.26, "reaction_energy_eV": {"r²SCAN+rVV10": -6.22, "rev-vdW-DF2": -5.41, "optB88-vdW": -5.06, "spread": "1.16 eV (19%)"}, "vibrations": "calculated and estimated", "notes_on_the_results": {"doubts": ["A constrained structure stands in for its transition state, so its rate is rough.", "Its reaction energy is that of a lower form of the product, to which no way was calculated."]}}, "notes_on_the_results": {"doubts": ["The bound molecule has a bond far longer than in the gas (Mo–C, by 27%), so it's only loosely called whole."]}}, "Si₃N₄": {"whole_molecule": {"held_by": "1 hydrogen bond between its O and the face's H", "shortest_distances_Å": {"its O to the face's H": 2.25}, "bader_charge_of_the_bound_molecule_e": -0.04, "binding_energy_eV": {"r²SCAN+rVV10": -0.55, "rev-vdW-DF2": -0.41, "optB88-vdW": -0.62, "HSE06-D3(BJ)": -0.67, "ωB97M-V": -0.6, "spread": "0.26 eV (47%)"}, "vibrations": "calculated", "desorption": {"log10_prefactor_per_second_at_250_C": 16.8, "log10_rate_constant_per_second": {"r²SCAN+rVV10": [11.6, 12.6, "at once"], "rev-vdW-DF2": ["at once", "at once", "at once"], "optB88-vdW": [10.7, 11.9, 12.7], "HSE06-D3(BJ)": [10.1, 11.4, 12.3], "ωB97M-V": [10.9, 12.1, 12.8]}}}, "fastest_reaction_by_r²SCAN+rVV10_at_250_C": {"equation": "Mo(CO)₆ → Mo(CO)₅* + CO", "sort": "loss of its CO to the gas", "lengths_at_its_top_Å": {"Mo–C, parting": 2.66, "Mo–N, forming": 2.89}, "reaction_energy_with_the_by_product_in_the_gas_eV": {"r²SCAN+rVV10": -0.04, "rev-vdW-DF2": 0.04, "optB88-vdW": -0.15, "HSE06-D3(BJ)": -0.2, "ωB97M-V": -0.19, "spread": "0.24 eV"}, "desorption_barrier_of_the_by_product_eV": {"r²SCAN+rVV10": 0.32, "rev-vdW-DF2": 0.29, "optB88-vdW": 0.37, "HSE06-D3(BJ)": 0.35, "ωB97M-V": 0.32, "spread": "0.08 eV (25%)"}, "vibrations": "calculated", "log10_prefactor_per_second_at_250_C": 12.6}, "other_reactions": [{"equation": "Mo(CO)₆ → MoC₆O₆(NH₂)*, with what it took from the face in brackets", "doubts": ["Some of these results are doubtful; see the notes after them."], "r²SCAN+rVV10": {"reaction_energy_eV": -0.6}, "notes_on_the_results": {"doubts": ["Its reaction energy is that of a lower form of the product, to which no way was calculated."]}}]}}, "inhibitor_on_the_clean_surfaces": {"W(110)": {"whole_molecule": {"held_by": "8 bonds between its C and the face's W and 4 bonds between its N and the face's W", "shortest_distances_Å": {"its C to the face's W": 2.2, "its N to the face's W": 2.17}, "its_most_stretched_bond": "N–N, by 13%", "bader_charge_of_the_bound_molecule_e": -1.95, "binding_energy_eV": {"r²SCAN+rVV10": -4.29, "rev-vdW-DF2": -3.74, "optB88-vdW": -3.42, "spread": "0.87 eV (20%)"}, "vibrations": "calculated", "desorption": {"log10_prefactor_per_second_at_250_C": 19.8, "log10_rate_constant_per_second": {"r²SCAN+rVV10": [-32.0, -22.1, -15.4], "rev-vdW-DF2": [-25.4, -16.8, -10.9], "optB88-vdW": [-21.7, -13.7, -8.4], "spread": [10.3, 8.4, 7.0]}}}, "fastest_reaction_by_r²SCAN+rVV10_at_250_C": {"equation": "benzotriazole → C₆H₅N₃*, with its ring open", "sort": "scission of its N–N bond", "lengths_at_its_top_Å": {"N–N, parting": 1.84}, "bader_charge_of_the_gas's_atoms_at_its_end_e": -2.5, "vibrations": "calculated", "log10_prefactor_per_second_at_250_C": 13.3}, "other_reactions": [{"equation": "benzotriazole → C₆H₄N₃* + H*, by C–H scission"}]}, "Si₃N₄": {"whole_molecule": {"held_by": "1 hydrogen bond between its H and the face's N and 1 hydrogen bond between its N and the face's H", "shortest_distances_Å": {"its H to the face's N": 1.96, "its N to the face's H": 2.17}, "bader_charge_of_the_bound_molecule_e": -0.03, "binding_energy_eV": {"r²SCAN+rVV10": -1.09, "rev-vdW-DF2": -1.03, "optB88-vdW": -1.2, "HSE06-D3(BJ)": -1.16, "ωB97M-V": -1.14, "spread": "0.17 eV (16%)"}, "vibrations": "calculated", "desorption": {"log10_prefactor_per_second_at_250_C": 17.1, "log10_rate_constant_per_second": {"r²SCAN+rVV10": [5.5, 7.7, 9.2], "rev-vdW-DF2": [6.1, 8.2, 9.7], "optB88-vdW": [4.1, 6.7, 8.3], "HSE06-D3(BJ)": [4.5, 7.0, 8.6], "ωB97M-V": [4.8, 7.2, 8.8], "spread": [2.0, 1.5, 1.4]}}}, "fastest_reaction_by_r²SCAN+rVV10_at_250_C": {"equation": "NH₂* + benzotriazole → C₆H₄N₃* + NH₃", "doubts": ["Some of these results are doubtful; see the notes after them."], "sort": "condensation of its N–H with the face's N–H group", "lengths_at_its_top_Å": {"N–H, parting": 2.52, "H–N, forming": 1.01, "Si–N, forming": 1.85}, "desorption_barrier_of_the_by_product_eV": {"r²SCAN+rVV10": 0.53, "rev-vdW-DF2": 0.49, "optB88-vdW": 0.54, "HSE06-D3(BJ)": 0.54, "ωB97M-V": 0.52, "spread": "0.05 eV (9%)"}, "vibrations": "calculated", "log10_prefactor_per_second_at_250_C": 12.9, "notes_on_the_results": {"doubts": ["Its saddle is very loose, or another motion's."]}}, "other_reactions": [{"equation": "benzotriazole → C₆H₄N₃* + H*, by N–H scission, opening one of the face's Si–N bonds", "notes_on_the_results": {"doubts": ["At 250 °C its product mostly falls back."]}}]}}, "inhibitor_layers": {"W(110)": {"form": "a layer of C₆H₅N₃ from benzotriazole, held by N–W and C–W bonds (benzotriazole → C₆H₅N₃*)", "molecules_in_the_cell": 3, "molecules_per_nm2": 2.0, "height_Å": 3.4, "bonds_to_the_face": {"C–W": {"for_each_molecule": 7.0, "mean_Å": 2.44}, "N–W": {"for_each_molecule": 6.0, "mean_Å": 2.15}}, "share_of_the_face_hidden_from_above": 0.83, "widest_opening_from_above_Å": 2.2, "widest_opening_with_one_missing_Å": 6.3, "energy_of_adding_the_first_eV": {"r²SCAN+rVV10": -6.11, "rev-vdW-DF2": -5.5, "optB88-vdW": -5.25, "spread": "0.86 eV (14%)"}}, "Si₃N₄": {"form": "a layer of C₆H₄N₃ from benzotriazole, held by N–Si bonds, in place of some of the face's NH₂ (benzotriazole + NH₂* → C₆H₄N₃* + NH₃)", "molecules_in_the_cell": 4, "molecules_per_nm2": 3.4, "height_Å": 5.2, "bonds_to_the_face": {"N–Si": {"for_each_molecule": 1.0, "mean_Å": 1.82}}, "hydrogen_bonds": {"the face's N–H to its N": {"for_each_molecule": 1.0, "mean_Å": 2.01}}, "share_of_the_face_hidden_from_above": 0.81, "widest_opening_from_above_Å": 2.6, "widest_opening_with_one_missing_Å": 3.7, "face's_protons_left_in_the_cell": {"N–H": 7}, "energy_of_adding_the_first_eV": {"r²SCAN+rVV10": -0.5, "rev-vdW-DF2": -0.49, "optB88-vdW": -0.61, "HSE06-D3(BJ)": -0.56, "ωB97M-V": -0.54, "spread": "0.12 eV (24%)"}, "loss_by_heat": {"equation": "C₆H₄N₃* + H* → benzotriazole", "doubts": ["Some of these results are doubtful; see the notes after them."], "reaction_energy_with_the_by_product_in_the_gas_eV": {"r²SCAN+rVV10": 3.75, "rev-vdW-DF2": 3.48, "optB88-vdW": 3.74, "HSE06-D3(BJ)": 3.89, "ωB97M-V": 3.9, "spread": "0.42 eV (11%)"}, "vibrations": "calculated", "log10_rate_per_molecule_per_second": {"r²SCAN+rVV10": [-28.1, -19.4, -13.6], "rev-vdW-DF2": [-24.3, -16.5, -11.4], "optB88-vdW": [-27.7, -19.0, -13.2], "HSE06-D3(BJ)": [-30.2, -21.1, -15.0], "ωB97M-V": [-30.6, -21.4, -15.2], "spread": [6.3, 4.9, 3.8]}, "notes_on_the_results": {"doubts": ["Its path passes through a minimum at -0.18 eV in r²SCAN+rVV10, and its rate includes the wait there, with another state's vibrations standing in for that minimum's.", "Its saddle is very loose, or another motion's.", "The layer is crowded, in that its weakest molecule gains 0.5 eV less than a lone one in r²SCAN+rVV10. Any one molecule's loss can relieve that, so a fast loss may only thin the layer."]}}, "loss_by_H₂": {"equation": "C₆H₄N₃* + H₂ → benzotriazole + H*", "doubts": ["Some of these results are doubtful; see the notes after them."], "reaction_energy_with_the_by_product_in_the_gas_eV": {"r²SCAN+rVV10": 1.2, "rev-vdW-DF2": 1.09, "optB88-vdW": 1.36, "HSE06-D3(BJ)": 1.19, "ωB97M-V": 1.32, "spread": "0.27 eV (22%)"}, "vibrations": "calculated", "log10_rate_per_molecule_per_second": {"r²SCAN+rVV10": [-24.1, -18.9, -15.3], "rev-vdW-DF2": [-23.6, -18.5, -15.0], "optB88-vdW": [-24.5, -19.2, -15.6], "HSE06-D3(BJ)": [-23.7, -18.5, -15.1], "ωB97M-V": [-26.4, -20.7, -16.9], "spread": [2.8, 2.2, 1.9]}, "notes_on_the_results": {"doubts": ["The layer is crowded, in that its weakest molecule gains 0.5 eV less than a lone one in r²SCAN+rVV10. Any one molecule's loss can relieve that, so a fast loss may only thin the layer."]}}}}, "precursor_on_a_full_layer": {"W(110)": {"cell": "1.48 nm², with 126 atoms in the slab and its layer, 2×2 k-points and a cutoff of 540 eV", "whole_molecule": {"held_by": "bonding of its O to the face's W", "shortest_distances_Å": {"its O to the face's W": 2.21}, "height_of_its_Mo_above_the_undisturbed_layer's_highest_heavy_atom_Å": 1.5, "bader_charge_of_the_bound_molecule_e": -0.28, "binding_energy_eV": {"r²SCAN+rVV10": -0.62, "rev-vdW-DF2": -0.44, "optB88-vdW": -0.65, "spread": "0.21 eV (34%)"}, "vibrations": "estimated", "desorption": {"log10_prefactor_per_second_at_250_C": 17.3, "log10_rate_constant_per_second": {"r²SCAN+rVV10": [10.4, 11.8, 12.6], "rev-vdW-DF2": [12.5, "at once", "at once"], "optB88-vdW": [10.0, 11.4, 12.3], "spread": [2.5, null, null]}}}, "other_reactions": [{"equation": "[C₆H₅N₃]* + Mo(CO)₆ → [C₆H₅N₃]Mo(CO)₅* + CO, where the inhibitor's group is in square brackets", "r²SCAN+rVV10": {"reaction_energy_with_the_by_product_in_the_gas_eV": -0.04}}]}, "Si₃N₄": {"not_searched": ["The products of a reaction in which the face's Si–N bond parts didn't keep their bonds as DFT relaxed them."], "whole_molecule": {"held_by": "no bond or hydrogen bond, going by distances", "shortest_distances_Å": {"its O to an inhibitor's H": 2.5}, "height_of_its_Mo_above_the_undisturbed_layer's_highest_heavy_atom_Å": 1.2, "bader_charge_of_the_bound_molecule_e": -0.05, "binding_energy_eV": {"r²SCAN+rVV10": -0.64, "rev-vdW-DF2": -0.5, "optB88-vdW": -0.81, "HSE06-D3(BJ)": -0.7, "ωB97M-V": -0.7, "spread": "0.31 eV (48%)"}, "vibrations": "estimated", "desorption": {"log10_prefactor_per_second_at_250_C": 16.4, "log10_rate_constant_per_second": {"r²SCAN+rVV10": [10.1, 11.3, 12.1], "rev-vdW-DF2": [11.7, 12.7, "at once"], "optB88-vdW": [8.1, 9.7, 10.8], "HSE06-D3(BJ)": [9.4, 10.8, 11.7], "ωB97M-V": [9.4, 10.8, 11.7], "spread": [3.6, 3.0, null]}}}, "fastest_reaction_by_r²SCAN+rVV10_at_250_C": {"equation": "[C₆H₄N₃]* + Mo(CO)₆ → [C₆H₄N₃]Mo(CO)₅* + CO, where the inhibitor's group is in square brackets", "doubts": ["Its by-product was started where a simple model of dispersion holds it well, so it may bind more strongly elsewhere on the surface.", "Some of these results are doubtful; see the notes after them."], "sort": "an attack at a lone pair of the inhibitor's N", "lengths_at_its_top_Å": {"Mo–C, parting": 2.81, "Mo–N, forming": 2.76}, "reaction_energy_with_the_by_product_in_the_gas_eV": {"r²SCAN+rVV10": 0.65, "rev-vdW-DF2": 0.79, "optB88-vdW": 0.45, "HSE06-D3(BJ)": 0.61, "ωB97M-V": 0.43, "spread": "0.36 eV (55%)"}, "desorption_barrier_of_the_by_product_eV": {"r²SCAN+rVV10": 0.17, "rev-vdW-DF2": 0.14, "optB88-vdW": 0.21, "HSE06-D3(BJ)": 0.17, "ωB97M-V": 0.18, "spread": "0.07 eV (41%)"}, "vibrations": "estimated", "log10_prefactor_per_second_at_250_C": 11.7, "notes_on_the_results": {"doubts": ["Other bonds changed too, or an inhibitor was pushed up, and the energies include that."]}}}}, "precursor_on_a_layer_with_one_molecule_missing": {"W(110)": {"cell": "1.48 nm², with 112 atoms in the slab and its layer, 2×2 k-points and a cutoff of 540 eV", "not_searched": ["No further reaction was searched, since in the learned potential the precursor reacts freely with the face itself."], "whole_molecule": {"held_by": "bonding of its O to the face's W", "shortest_distances_Å": {"its O to the face's W": 2.25}, "height_of_its_Mo_above_the_undisturbed_layer's_highest_heavy_atom_Å": 3.0, "bader_charge_of_the_bound_molecule_e": -0.17, "binding_energy_eV": {"r²SCAN+rVV10": -0.56, "rev-vdW-DF2": -0.4, "optB88-vdW": -0.56, "spread": "0.16 eV (29%)"}, "vibrations": "estimated", "desorption": {"log10_prefactor_per_second_at_250_C": 16.8, "log10_rate_constant_per_second": {"r²SCAN+rVV10": [10.5, 11.7, 12.5], "rev-vdW-DF2": [12.5, "at once", "at once"], "optB88-vdW": [10.6, 11.8, 12.6], "spread": [2.0, null, null]}}}, "fastest_reaction_by_r²SCAN+rVV10_at_250_C": {"equation": "Mo(CO)₆ → Mo(CO)₅* + CO*", "doubts": ["Some of these results are doubtful; see the notes after them."], "sort": "scission of its Mo–CO bond", "reaction_energy_eV": {"r²SCAN+rVV10": -5.67, "rev-vdW-DF2": -5.02, "optB88-vdW": -4.84, "spread": "0.83 eV (15%)"}, "vibrations": "estimated", "notes_on_the_results": {"doubts": ["No barrier was found on the path to its product, so its rate is an upper limit.", "That nothing hinders its way from the gas is the learned potential's finding alone.", "Other bonds changed too, or an inhibitor was pushed up, and the energies include that."]}}, "other_reactions": [{"equation": "Mo(CO)₆ → its products* (Mo–C parted)", "doubts": ["Some of these results are doubtful; see the notes after them."], "r²SCAN+rVV10": {"reaction_energy_eV": -5.68}, "notes_on_the_results": {"doubts": ["No barrier was found.", "That nothing hinders its way from the gas is the learned potential's finding alone."]}}]}, "Si₃N₄": {"whole_molecule": {"held_by": "no bond or hydrogen bond, going by distances", "shortest_distances_Å": {"its O to the face's H": 2.44}, "height_of_its_Mo_above_the_undisturbed_layer's_highest_heavy_atom_Å": -0.7, "bader_charge_of_the_bound_molecule_e": -0.05, "binding_energy_eV": {"r²SCAN+rVV10": -0.69, "rev-vdW-DF2": -0.54, "optB88-vdW": -0.89, "HSE06-D3(BJ)": -0.75, "ωB97M-V": -0.78, "spread": "0.35 eV (51%)"}, "vibrations": "estimated", "desorption": {"log10_prefactor_per_second_at_250_C": 16.4, "log10_rate_constant_per_second": {"r²SCAN+rVV10": [9.5, 10.8, 11.7], "rev-vdW-DF2": [11.3, 12.3, 13.0], "optB88-vdW": [7.1, 8.9, 10.1], "HSE06-D3(BJ)": [8.9, 10.3, 11.3], "ωB97M-V": [8.5, 10.0, 11.0], "spread": [4.2, 3.4, 2.9]}}}, "other_reactions": [{"equation": "Mo(CO)₆ → Mo(CO)₅* + CO", "r²SCAN+rVV10": {"reaction_energy_with_the_by_product_in_the_gas_eV": 0.28}}]}}, "comparison": {"about": "These are calculated steps on ideal slabs, and no forecast of whether or where a film grows, even where the methods agree. A rule that we built on such steps called 22 of 50 published cases of selective deposition rightly (44%), where always saying “no selectivity” gets 25. What follows comes from the same states as the rates above. The precursor's uptake is how often an empty site gains it for at least a second. Where the bound molecule stays that long, every collision is assumed to count, less any that a calculated saddle before that state turns back. Otherwise it's the collisions times the chance of its likeliest reaction that leaves its central atom there. It has a range where a product can fall back or carry that atom off, or where the whole molecule, if it ignored its neighbours, would fill most sites but leaves within a second, as the further step that uses that state up takes a second or no time. Where r²SCAN+rVV10 has a by-product leave within that second, its calculated exit is the further step, and gives no range. By our own criterion the inhibitor stays where a lone molecule takes the layer's form within 100 s at 100 Pa, and then can't return to the gas within a second. A form that loses an H to a metal, or an acidic one to a bare metallic nitride's N or a metal's adsorbed O (whose hop to the metal is assumed), stays instead unless it's over 0.2 eV uphill in free energy, with that H adsorbed or gone as H₂ at 0.1 Pa, and always where we lack the H's energy. The layer is then taken to be complete, unless heat removes one of its molecules, or takes one over the top of a scission on a metal (other than a β hydrogen's), within a second, which may only thin it, and the precursor then has no rate. Nor has it where a form that wouldn't last crosses such a top, or loses one of two fragments other than H, sooner than it returns to the gas. Otherwise, where no form stays the surface is taken to be clean, though a few molecules may still break there, and where only another form does, whose layer wasn't calculated, the precursor has no rate. A layer is full by our own cut-off on what a further molecule gains, and a missing molecule's site is as it was before the inhibitor came. Further bonds, cross-links and reactions of a molecule's leftover ligands are left out, and only a few sorts of loss were searched. A form that has given off a by-product is assumed not to return, though on a hydroxylated oxide it might, by taking a neighbouring OH's proton.", "the_inhibitor's_fate": {"W(110)": {"note": "These leave out its decomposition, which has no calculated rate.", "r²SCAN+rVV10": ["stays unless it decomposes", "stays unless it decomposes", "stays unless it decomposes"], "rev-vdW-DF2": ["stays unless it decomposes", "stays unless it decomposes", "stays unless it decomposes"], "optB88-vdW": ["stays unless it decomposes", "stays unless it decomposes", "stays unless it decomposes"]}, "Si₃N₄": {"r²SCAN+rVV10": ["stays", "stays", "stays"], "rev-vdW-DF2": ["stays", "stays", "stays"], "optB88-vdW": ["stays", "stays", "stays"], "HSE06-D3(BJ)": ["reacts too slowly to stay", "stays", "stays"], "ωB97M-V": ["stays", "stays", "stays"]}}, "log10_of_the_precursor's_uptake_on_W(110)_over_that_on_Si₃N₄": {"without the inhibitor": {"r²SCAN+rVV10": [11.8, 10.3, 9.3], "rev-vdW-DF2": [13.2, 11.5, 10.3], "optB88-vdW": [10.4, 9.2, 8.4], "spread": [2.8, 2.3, 1.9]}}, "at_250_C": {"the inhibitor": "By r²SCAN+rVV10, on W(110) the inhibitor stays unless it decomposes, and on Si₃N₄ it stays. On W(110) one more molecule would still lower the free energy, by about 1.3 eV, so a real layer is probably denser, and may block better. On W(110) no rate is given for the layer's loss by heat or H₂.", "without the inhibitor": "By r²SCAN+rVV10, on W(110) the precursor binds by 5.5 eV and stays, and is assumed to be taken up at every collision, which is an upper limit, as any barrier on its way in is left out. On W(110) its bound state already has a bond far longer than in the gas, and so is partly reacted. On Si₃N₄ the precursor is taken up by reacting (Mo(CO)₆ → Mo(CO)₅* + CO), at about 10^-6 s⁻¹. Its calculated uptake is at least tenfold faster on W(110) by all 3 methods."}}, "run_times": {"about": "Measured hours of all the calculations that this pair draws on, most of which other records share. A card is a GPU.", "programs": ["dft", "dft", "PET-MAD-S 1.6.0", "simple-dftd3 1.7"], "r²SCAN+rVV10": {"core_hours": 878.13}, "rev-vdW-DF2": {"core_hours": 87.9}, "optB88-vdW": {"core_hours": 100.58}, "HSE06-D3(BJ)": {"core_hours": 34.12, "card_hours": 0.15}, "ωB97M-V": {"core_hours": 87.52, "card_hours": 0.29}, "searches, and other runs": {"core_hours": 500.05, "card_hours": 0.3}}}